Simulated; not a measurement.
{"formula": "Nd7NiBr12", "space_group": "R-3", "property": "electric field gradients and quadrupole couplings", "method": {"name": "r²SCAN+rVV10", "program": "our DFT code", "known_error": "In our tests on 74 crystals, none a known magnet or with a U, 83 quadrupole couplings lay typically 10% from the measured ones, but small ones can be far off, and in four salts with nearly degenerate d orbitals Fe's Mössbauer splittings were mostly 1.6 to 3 times too large."}, "notes": ["The gradients are for atoms at rest. Vzz is the tensor's principal value of largest size. A coupling is the size of eQVzz/h, for the isotope's tabulated quadrupole moment Q (Stone, IAEA, INDC(NDS)-0833, 2021). A site's number counts its element's sites in the structure's order.", "The gradient at Ni is less sure than the known error says. In our repeats of gradients over 0.3 × 10²¹ V/m² that passed our other checks, our DFT code's and VASP's sizes differed by over a quarter at 17 of 48 sites of Ni and 12 of 44 of Ir, against 4% of all others.", "The gradients are those of the magnetic state, whose order, uneven filling of the orbitals or slight distortion can give a site a gradient or an asymmetry that the structure's symmetry forbids. Where it makes a site's atoms differ, the largest is given. An NQR line leaves out the hyperfine field of that order, which would split it.", "Any hyperfine field from the 4f moments of Nd is left out.", "The remaining notes are on the crystal's structure and ground state.", "Nd is calculated as trivalent, with its 4f electrons held in the core, so their moment and levels are left out. Its PAW file is pslibrary's, regenerated with an added f projector that was set by agreement with VASP.", "Nd is really divalent in salts such as its diiodide, but is held trivalent here. So this crystal may really lie above a mixture that holds Nd²⁺.", "r²SCAN+rVV10 can choose the wrong magnetic order, or give one to a crystal that really has none."], "caution": "Some of these results are doubtful; see the notes after them.", "structure": {"cell": {"a": 14.962, "c": 10.13}, "sites": [["Nd", "3a", 0, 0, 0], ["Nd", "18f", 0.0451, 0.1655, 0.3444], ["Ni", "3b", 0, 0, 0.5], ["Br", "18f", 0.0226, 0.5888, 0.1634], ["Br", "18f", 0.0511, 0.1867, 0.8444]], "relaxed_in": "r²SCAN+rVV10", "starting_structure": "a calculated one from the Alexandria database"}, "values": {"sites": {"Nd1": {"Vzz_1e21_V_per_m2": null}, "Nd2": {"Vzz_1e21_V_per_m2": null}, "Ni": {"Vzz_1e21_V_per_m2": 0.05, "asymmetry": 0.0, "isotope": "61Ni", "quadrupole_coupling_size_MHz": 0.196, "highest_NQR_line_MHz": 0.098}, "Br1": {"Vzz_1e21_V_per_m2": -8.83, "asymmetry": 0.89, "Vzz_axis": "at 90° to its shortest bond (to Nd)", "isotope": "79Br", "quadrupole_coupling_size_MHz": 65.9, "highest_NQR_line_MHz": 37.0}, "Br2": {"Vzz_1e21_V_per_m2": 2.47, "asymmetry": 0.33, "Vzz_axis": "towards a neighbouring Nd", "isotope": "79Br", "quadrupole_coupling_size_MHz": 18.5, "highest_NQR_line_MHz": 9.4}}}, "ground_state": {"method": "r²SCAN+rVV10", "program": "our DFT code", "energy_above_hull_meV_per_atom": 8, "magnetic_order_without_4f_moments": "antiferromagnetic", "kind_of_order_is_decided_in_this_method": false}, "notes_on_the_results": {"notes": ["In 10²¹ V/m², Vzz comes out as −1.72 (asymmetry 0.00) at Nd1 and −10.2 (asymmetry 0.16) at Nd2. That isn't given as a value, since the 4f electrons are frozen as a round shell, which leaves out their own gradient.", "By Löwdin's projections, Br1's p orbital along the axis of Vzz holds 1.88 electrons, and the two across it 1.77 each on average; Br2's p orbital along the axis of Vzz holds 1.78 electrons, and the two across it 1.80 each on average. These counts move charge from anions to cations, so they compare only between sites with like neighbours, and to about 0.03 electron. In our tests an imbalance of under 0.2 electron followed the gradient poorly.", "Where the asymmetry is near 1, Vzz's sign and axis say little.", "The remaining notes are on the crystal's structure and ground state.", "In r²SCAN+rVV10, a gap as narrow as this crystal's is often half the real one, or less."]}, "run_times": {"this_property": ["Our DFT code, r²SCAN+rVV10 single point with electric field gradients (40 atoms, 81 k-points, spin-polarised): 3.0 min on 16 vCPUs (Intel Xeon).", "Our DFT code, r²SCAN+rVV10 single point (40 atoms, 81 k-points, spin-polarised): 3.8 min on 16 vCPUs (Intel Xeon).", "Together these used 1.8 vCPU-hours."]}}